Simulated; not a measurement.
{"formula": "C3H6BiN9O", "space_group": "P2_1/c", "property": "refractive index and optical absorption", "method": {"name": "r²SCAN+rVV10 by independent particles, moved to HSE06's gap, without excitons, local fields, phonons or spin–orbit coupling", "program": "dft", "known_error": "In our tests on 54 crystals with direct gaps over 1.2 eV, it missed the refractive index measured below the gap by 3% on average, while Abbe numbers were about a quarter too high, and absorption near the edge was often only half the measured."}, "notes": ["Local fields would lower the index and the absorption most for light polarised perpendicular to its layers. In our tests on four layered semiconductors, that index less the one within the layers was 0.2 to 0.6 too high, so a large birefringence may be half the real one, and a small one many times too small or of the wrong sign. If p, d or f levels of Bi form a band edge, spin–orbit coupling mixes them, which can brighten a weak or forbidden transition, though not one that parity forbids, and can shrink the spread between polarisations.", "The onsets share the error of HSE06's gap. In our tests on 56 compounds of Tl, Pb or Bi, HSE06 without spin–orbit coupling missed the measured gap by 0.5 eV on average, and was usually too wide.", "Coordinates of k are in the reciprocal axes of the conventional cell.", "The remaining notes are on the crystal's structure and ground state.", "r²SCAN makes azides too stable beside N₂. So an azide can seem stable though the real one would release energy by giving off N₂.", "The gap in r²SCAN+rVV10 is typically 20 to 30% too narrow, by our tests.", "With spin–orbit coupling a gap in r²SCAN+rVV10 is usually too narrow, so it needn't be nearer the real one than the gap without."], "caution": "Some of these results are doubtful; see the notes after them.", "structure": {"cell": {"a": 12.708, "b": 11.31, "c": 6.216, "beta": 90.63}, "sites": [["Bi", "4e", 0.1068, 0.1299, 0.3677], ["C", "4e", 0.3448, 0.5466, 0.8868], ["C", "4e", 0.3808, 0.5428, 0.66], ["C", "4e", 0.3943, 0.6349, 0.0354], ["O", "4e", 0.2768, 0.0204, 0.4548], ["N", "4e", 0.0019, 0.2319, 0.068], ["N", "4e", 0.0615, 0.5068, 0.181], ["N", "4e", 0.088, 0.7425, 0.8874], ["N", "4e", 0.1065, 0.4982, 0.3493], ["N", "4e", 0.1516, 0.0083, 0.0111], ["N", "4e", 0.1728, 0.7217, 0.8422], ["N", "4e", 0.209, 0.2295, 0.6627], ["N", "4e", 0.2981, 0.2098, 0.7219], ["N", "4e", 0.3824, 0.1922, 0.779], ["H", "4e", 0.3319, 0.6069, 0.572], ["H", "4e", 0.3394, 0.6588, 0.1615], ["H", "4e", 0.3673, 0.0436, 0.0875], ["H", "4e", 0.4224, 0.7123, 0.9489], ["H", "4e", 0.4624, 0.5713, 0.6469], ["H", "4e", 0.464, 0.5941, 0.1096]], "relaxed_in": "r²SCAN+rVV10", "starting_structure": "a measured one from the Crystallography Open Database"}, "values": {"refractive_index_at_long_wavelengths": 2.01, "electronic_permittivity": 4.04, "refractive_index_at_589_nm": 2.1, "refractive_index_at_589_nm_by_polarisation": {"along b": 1.78, "at 26° from c": 2.04, "at 27° from a": 2.43}, "birefringence_at_long_wavelengths": 0.575, "birefringence_at_589_nm": 0.658, "abbe_number": 15, "onset_of_direct_absorption_at_1_per_μm_eV": 3.75, "onset_above_band_gap_eV": 0.13, "onset_of_direct_absorption_at_10_per_μm_eV": 4.18, "direct_absorption_at_589_nm_per_μm": 0, "efficiency_of_an_ideal_solar_cell_0.5_μm_thick_by_direct_absorption_percent": 0.4}, "ground_state": {"method": "r²SCAN+rVV10", "program": "dft", "energy_above_hull_meV_per_atom": 388, "magnetic_order": "none"}, "notes_on_the_results": {"notes": ["Every transition is moved up by 0.65 eV, which makes the least direct gap 3.75 eV, as in HSE06. The band gap in HSE06 is 3.63 eV, and without phonons nothing is absorbed between the two.", "The transition across r²SCAN+rVV10's least direct gap, at a point near k = (0.11, 0, −0.25), is weak: its Kane energy 2|p|²/m is 0.63 eV, as a mean over polarisations. The first transition at that point whose mean Kane energy is 1 eV or more lies 0.52 eV higher.", "Some polarisation reaches 1 per μm at 3.75 eV, and at 4.09 eV all of them do, a spread of 0.33 eV. The first polarisation lies at 34° from c and the last at 32° from a, 90° apart.", "Up to 11 eV, the mean ε₂, smoothed by 0.1 eV, has peaks of 7.0 at 5.2 eV and 4.6 at 6.7 eV.", "Spin–orbit coupling, which is left out, narrows the least direct gap by 0.64 eV, and may move the onsets by as much. A solar cell's efficiency could be far from this one.", "The remaining notes are on the crystal's structure and ground state.", "The ground state's band edges weren't searched for again with spin–orbit coupling, so its gap with that may be too wide."]}, "run_times": {"this_property": ["HSE06 single point with band energies (80 atoms, 6 k-points, bands at 8 k-points): 49 s on 32 vCPUs (AMD EPYC).", "r²SCAN+rVV10 single point with independent-particle optics (80 atoms, 24 k-points, 12-point k-mesh for the optics, 374 bands, k·p interpolation between the k-points): 90 s on 16 vCPUs (AMD EPYC).", "r²SCAN+rVV10 single point with independent-particle optics (80 atoms, 24 k-points, 1 k-point for the optics, 115 empty bands): 60 s on 16 vCPUs (AMD EPYC).", "Together these used 66 vCPU-minutes."]}}